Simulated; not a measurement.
{"formula": "BaGaWO5", "space_group": "C2/c", "property": "relaxed structure and formation energy", "method": {"name": "r²SCAN+U (U = 3 eV on W)", "program": "dft", "known_error": "On oxides and halides with a U in our tests, it missed measured formation enthalpies by 0.03 eV per atom and volumes by 1% on average. Its competing phases and elements may have used any of our builds. Put on one zero, their energies agreed within 0.13 meV per atom in nine of ten, but about one magnetic run in fifty ended in another state."}, "notes": ["A learned potential took the relaxation's first steps, and DFT finished it. No distortion of lower symmetry was looked for, except any that an order of spins or orbitals brings, so the crystal may be unstable against one.", "The values with spin–orbit coupling rest on a further run, with no atom moved and the spins started along c. All the others leave it out.", "The hull is built from a list of measured and predicted phases of these elements, in the same method. Most of those were relaxed by a learned potential and then loosely by DFT, which in a few left the potential's cell as it was.", "The energies of the metals with a U, and of O₂, F₂ and Cl₂, each have a shift that is fitted to measured formation enthalpies.", "A label such as O1 counts that element's sites, in the structure's order.", "The formation energy is relative to bcc Ba, α-Ga, W's fitted energy and O₂'s fitted energy.", "Our list of phases has no other structure of this formula, so none was compared.", "Its gap is called direct or indirect in the zone of the magnetic cell, which is twice as large as the crystal's primitive cell and folds its bands.", "The formation energy isn't corrected for spin–orbit coupling.", "The gap in r²SCAN+U may be too narrow, but a U on Mo or W can also open a gap in a crystal that is really a metal.", "The magnetic orders were compared without spin–orbit coupling, which is strong on W, and can change which is lowest.", "r²SCAN+U can choose the wrong magnetic order, or give one to a crystal that really has none.", "A U can give moments to a compound with one d electron that really has none, as it does the metal SrVO₃, and VO₂, whose ions really pair."], "caution": "Some of these results are doubtful; see the notes after them.", "structure": {"cell": {"a": 7.037, "b": 9.451, "c": 7.573, "beta": 114.07}, "sites": [["Ba", "4e", 0, 0.3294, 0.25], ["Ga", "4e", 0, 0.6929, 0.25], ["W", "4a", 0, 0, 0], ["O", "4e", 0, 0.0465, 0.25], ["O", "8f", 0.0877, 0.1988, 0.595], ["O", "8f", 0.2101, 0.4318, 0.8996]], "relaxed_in": "r²SCAN+U (U = 3 eV on W)", "before_relaxation": {"source": "a calculated one from the Alexandria database", "space_group": "C2/c", "cell": {"a": 7.182, "b": 9.591, "c": 7.707, "beta": 114.65}, "sites": [["Ba", "4e", 0, 0.3291, 0.25], ["Ga", "4e", 0, 0.6926, 0.25], ["W", "4a", 0, 0, 0], ["O", "4e", 0, 0.0502, 0.25], ["O", "8f", 0.0869, 0.2001, 0.5954], ["O", "8f", 0.2089, 0.4337, 0.897]]}}, "values": {"formation_energy_eV_per_atom": -2.492, "energy_above_hull_meV_per_atom": 92, "band_gap_eV": 1.33, "gap_is_direct": false, "least_direct_gap_eV": 1.59, "density_g_per_cm3": 6.8, "volume_Å3_per_atom": 14.37, "magnetic_order": "antiferromagnetic", "kind_of_order_is_decided_in_this_method": true, "net_moment_μB_per_formula_unit": 0.0, "band_gap_with_spin_orbit_eV": 1.27, "dimensions_of_bonding": 3, "is_polar": false, "nearest_neighbours_Å": {"Ga–O": 1.84, "W–O": 1.94, "Ba–O": 2.66}, "neighbours": {"Ba": "11 O (7 at 2.66 to 2.72 and 4 at 3.66 Å), 1 Ga at 3.44 Å and 4 W (2 at 3.62 and 2 at 3.64 Å) [4 more O at 4.07 to 4.15 Å]", "Ga": "4 O (2 at 1.84 and 2 at 1.87 Å) [GaO₄ tetrahedron, angles 102 to 112°]", "W": "6 O (2 at 1.94, 2 at 1.97 and 2 at 2.02 Å) [WO₆ octahedron]", "O1": "2 W at 1.94 Å (154° apart) and 1 Ba at 2.67 Å", "O2": "1 Ga at 1.84 Å, 1 W at 2.02 Å (Ga–O–W 128°) and 2 Ba at 2.66 and 2.72 Å", "O3": "1 Ga at 1.87 Å, 1 W at 1.97 Å (Ga–O–W 151°) and 3 Ba (1 at 2.68 and 2 at 3.66 Å)"}, "shortest_distances_of_other_pairs_Å": {"Ga–W": 3.47, "W–W": 3.79}, "lowest_mixture_of_other_formulas": [{"formula": "BaWO4", "space_group": "I4_1/a", "share_of_atoms": 0.625, "formation_energy_eV_per_atom": -2.812, "structure_is_from": "the Materials Project"}, {"formula": "BaGa4O7", "space_group": "P6_3/m", "share_of_atoms": 0.188, "formation_energy_eV_per_atom": -2.402, "structure_is_by_analogy": true}, {"formula": "BaGa12O19", "space_group": "P6_3mc", "share_of_atoms": 0.167, "formation_energy_eV_per_atom": -2.261, "structure_is_from": "the Materials Project"}, {"formula": "W", "share_of_atoms": 0.021}], "energy_above_that_mixture_meV_per_atom": 92}, "notes_on_the_results": {"notes": ["Through its 11 O, Ba shares faces with 2 W, edges with 6 Ba, 5 Ga and 2 W, and corners with 4 Ba and 2 W. Through its 4 O, Ga shares edges with 5 Ba, and corners with 4 W. Through its 6 O, W shares faces with 2 Ba, edges with 2 Ba, and corners with 2 Ba, 4 Ga and 2 W (W–O–W 154°).", "The lowest calculated mixture of competing phases rests on the fitted energy of W, with which that metal's compounds are usually off by 0.1 eV for each of its atoms, and seldom by over 0.3. Alloys and other metal-rich compounds of W are left out in r²SCAN+U, and one of them might lower the mixture.", "Occupations of the d shells' natural orbitals, out of 1 for each spin, with U = 3 eV on W: W, majority 0.94, 0.38, 0.36, 0.33, 0.29 and minority 0.35, 0.34, 0.26, 0.25, 0.20.", "The electrons with a U may settle in several states, and this is the lowest that a search found in this cell."]}, "run_times": {"relaxation_and_ground_state": ["The learned potential PET-MAD, first guess at the structure, which DFT may not use (16 atoms): 12 s on 4 vCPUs (AMD EPYC).", "r²SCAN+U single point, 5 runs: from 14 s (16 atoms, 84 k-points, light settings) to 23 s (16 atoms, 45 k-points, spin-polarised) on 4 vCPUs (AMD EPYC), summing to 95 s.", "r²SCAN+U single point, 14 runs (spin-polarised): from 8 s (16 atoms, 84 k-points, light settings) to 26 s (32 atoms, 90 k-points) on 16 vCPUs (AMD EPYC), summing to 3.7 min.", "r²SCAN+U search for the lowest filling of the orbitals, 2 runs (spin-polarised, light settings): 45 s (32 atoms, 8 k-points) and 2.5 min (16 atoms, 18 k-points) on 4 vCPUs (AMD EPYC).", "r²SCAN+U relaxation (16 atoms, 84 k-points, spin-polarised, 7 steps): 21 s on 16 vCPUs (AMD EPYC).", "r²SCAN+U single point with band energies, 4 runs (32 atoms, spin-polarised): from 19 s (16 k-points, bands at 13 k-points) to 61 s (90 k-points, bands at 71 k-points) on 16 vCPUs (AMD EPYC), summing to 2.9 min.", "r²SCAN+U+SOC single point with band energies (32 atoms, 16 k-points, bands at 13 k-points): 30 s on 16 vCPUs (AMD EPYC).", "Together these used 2.3 vCPU-hours."]}}